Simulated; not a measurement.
{"formula": "NpPtPH", "space_group": "P3m1", "property": "relaxed structure and formation energy", "method": {"name": "r²SCAN", "program": "dft", "known_error": "On compounds of Pa to Cm in our tests, with or without rVV10, it missed over 50 measured formation enthalpies by 0.07 to 0.08 eV per atom and 147 volumes by 2.2% on average."}, "notes": ["A learned potential took the relaxation's first steps, and DFT finished it. No distortion of lower symmetry was looked for, except any that an order of spins or orbitals brings, so the crystal may be unstable against one.", "The values with spin–orbit coupling rest on a further run, with no atom moved and the spins started along c. All the others leave it out. With Pa to Cm we haven't tested the coupling's effect on the formation energy against measurement, and it can differ much between functionals and between programs.", "The hull is built from a list of measured and predicted phases of these elements, in the same method. Most of those were relaxed by a learned potential and then loosely by DFT, which in a few left the potential's cell as it was.", "In our tests the cohesive energies of 22 transition metals missed by 0.4 eV per atom on average, and a compound carries its elements' errors in proportion.", "In our tests the cohesive energies of Th to Cm missed by up to 1 eV per atom.", "The states at the Fermi level are averaged over about 0.1 eV.", "The formation energy leaves out zero-point energy, which matters with so much hydrogen.", "Our list of phases has no other structure of this formula, so none was compared.", "A partly filled 5f shell has several states in r²SCAN, and a calculation can end in one that is up to 0.1 eV per atom above the lowest, with another gap and another ranking of the magnetic orders. In our tests, r²SCAN's volumes for metals with moments on uranium, plutonium or americium ran from 6% too small to 15% too large.", "The moments on neptunium are the spins alone, without the orbital moment, which opposes the spin and is usually as large or larger. The real moments on neptunium, and their order, may be quite different, and in many such metals they vanish.", "Neptunium has no stable isotope, so this crystal is radioactive.", "r²SCAN can give a metal moments that are too large, or that the real one lacks, and can choose the wrong order."], "structure": {"cell": {"a": 4.22, "c": 3.955}, "sites": [["Np", "1a", 0, 0, 0], ["Pt", "1b", "1/3", "2/3", 0.4864], ["P", "1c", "2/3", "1/3", 0.5462], ["H", "1b", "1/3", "2/3", 0.0247]], "relaxed_in": "r²SCAN", "before_relaxation": {"source": "a calculated one from the Alexandria database", "space_group": "P3m1", "cell": {"a": 4.165, "c": 3.964}, "sites": [["Np", "1a", 0, 0, 0], ["Pt", "1b", "1/3", "2/3", 0.4732], ["P", "1c", "2/3", "1/3", 0.5476], ["H", "1b", "1/3", "2/3", 0.0108]]}}, "values": {"formation_energy_eV_per_atom": -1.012, "energy_above_hull_meV_per_atom": 0, "cohesive_energy_eV_per_atom": 4.95, "band_gap_eV": 0.0, "states_at_fermi_level_per_eV_per_atom": 0.29, "unenhanced_sommerfeld_coefficient_mJ_per_K2_per_mol_of_atoms": 0.69, "density_g_per_cm3": 12.64, "volume_Å3_per_atom": 15.25, "magnetic_order": "ferromagnetic", "kind_of_order_is_decided_in_this_method": true, "net_moment_μB_per_formula_unit": 3.84, "formation_energy_with_spin_orbit_eV_per_atom": -0.965, "band_gap_with_spin_orbit_eV": 0.0, "states_at_fermi_level_with_spin_orbit_per_eV_per_atom": 0.36, "dimensions_of_bonding": 3, "is_polar": true, "nearest_neighbours_Å": {"Pt–H": 1.83, "Np–H": 2.44, "Pt–P": 2.45}, "neighbours": {"Np": "3 H at 2.44 Å, 6 P (3 at 3.03 and 3 at 3.26 Å) and 6 Pt (3 at 3.10 and 3 at 3.17 Å)", "Pt": "2 H at 1.83 and 2.13 Å (180° apart), 3 P at 2.45 Å and 6 Np (3 at 3.10 and 3 at 3.17 Å)", "P": "3 Pt at 2.45 Å and 6 Np (3 at 3.03 and 3 at 3.26 Å)", "H": "2 Pt at 1.83 and 2.13 Å (180° apart) and 3 Np at 2.44 Å"}, "shortest_distances_of_other_pairs_Å": {"Np–Np": 3.96, "Pt–Pt": 3.96}, "lowest_mixture_of_other_formulas": [{"formula": "NpPtP", "space_group": "P-3m1", "share_of_atoms": 0.438, "formation_energy_eV_per_atom": -1.321, "structure_is_from": "OQMD"}, {"formula": "NpH3", "space_group": "Pm-3n", "share_of_atoms": 0.333, "formation_energy_eV_per_atom": -0.632, "structure_is_by_analogy": true}, {"formula": "PtP2", "space_group": "Pa-3", "share_of_atoms": 0.125, "formation_energy_eV_per_atom": -0.794, "structure_is_from": "the Materials Project"}, {"formula": "NpPt3P", "space_group": "P4/nmm", "share_of_atoms": 0.104, "formation_energy_eV_per_atom": -0.998, "structure_is_by_analogy": true}], "energy_above_that_mixture_meV_per_atom": -21}, "notes_on_the_results": {"notes": ["Through its 6 P and 3 H, Np shares faces with 8 Np and 6 Pt, and corners with 12 Np and 6 Pt. Through its 3 P and 2 H, Pt shares faces with 6 Np, and corners with 6 Np and 8 Pt (Pt–H/P–Pt 119 to 180°).", "The formation energy is relative to α-Np, fcc Pt, black P (measured enthalpies usually start from red P or else from white P, which lies higher) and H₂ molecules.", "Its electrons could fill whole bands, but these overlap the next by at least 1.76 eV. DFT can miss strong correlation in the 5f bands of neptunium, so the real states at the Fermi level may be quite different."]}, "run_times": {"relaxation_and_ground_state": ["The learned potential PET-OMat, first guess at the structure, which DFT may not use (4 atoms): 15 s on 4 vCPUs (Intel Xeon).", "r²SCAN single point, 8 runs (spin-polarised): from 23 s (4 atoms, 180 k-points) to 59 s (4 atoms, 1,152 k-points, light settings) on 4 vCPUs (Intel Xeon), summing to 6.0 min.", "r²SCAN single point, 6 runs (spin-polarised): from 16 s (8 atoms, 450 k-points, light settings) to 7.9 min (16 atoms, 1,152 k-points) on 16 vCPUs, summing to 15 min.", "r²SCAN relaxation (4 atoms, 810 k-points, spin-polarised, 15 steps): 6.9 min on 4 vCPUs (Intel Xeon).", "r²SCAN relaxation, 5 runs (spin-polarised): from 89 s (8 atoms, 375 k-points, 7 steps) to 27 min (16 atoms, 1,152 k-points, 5 steps) on 16 vCPUs, summing to 39 min.", "r²SCAN single point with band energies (4 atoms, 4,608 k-points, bands at 422 k-points, spin-polarised): 85 s on 16 vCPUs (Intel Xeon).", "r²SCAN single point with density of states (4 atoms, 2,880 k-points, spin-polarised): 35 s on 16 vCPUs (Intel Xeon).", "r²SCAN+SOC single point with density of states (4 atoms, 2,880 k-points): 3.6 min on 16 vCPUs (Intel Xeon).", "Together these used 17 vCPU-hours."]}}